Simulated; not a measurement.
{"formula": "Cs4PuF7", "space_group": "C2/m", "property": "band gap", "method": {"name": "HSE06, without phonons or spin–orbit coupling", "program": "dft", "known_error": "We have no test on such magnets, and in our tests on four magnetic dioxides of actinides HSE06 missed the measured gap by 0.3 eV on average."}, "notes": ["Spin–orbit coupling, which is left out, splits a partly filled f shell, and may change this gap markedly.", "Coordinates of k are in the reciprocal axes of the conventional cell.", "The remaining notes are on the crystal's structure and ground state.", "A partly filled 5f shell has several states in r²SCAN, and a calculation can end in one that is up to 0.1 eV per atom above the lowest, with another gap and another ranking of the magnetic orders.", "r²SCAN puts the filled 5f levels of plutonium too high and the empty ones too low, so the real gap may be much wider than r²SCAN's, as it was by 1.5 to 2 eV in our tests of three dioxides.", "r²SCAN can choose the wrong magnetic order, or give one to a crystal that really has none."], "caution": "The crystal's structure or ground state is in some doubt; see the notes after the results.", "structure": {"cell": {"a": 22.012, "b": 4.642, "c": 6.632, "beta": 108.52}, "sites": [["Cs", "4i", 0.2972, 0, 0.8143], ["Cs", "4i", 0.4104, 0, 0.4584], ["Pu", "2a", 0, 0, 0], ["F", "2b", 0, 0.5, 0], ["F", "4i", 0.0464, 0, 0.7433], ["F", "4i", 0.0994, 0, 0.2455], ["F", "4i", 0.2812, 0, 0.2463]], "relaxed_in": "r²SCAN", "starting_structure": "a calculated one from the Alexandria database"}, "values": {"band_gap_eV": 3.27, "gap_type": "direct", "valence_top_at": "Γ", "conduction_bottom_at": "Γ", "least_direct_gap_eV": 3.27, "band_gap_with_spin_orbit_eV": null}, "ground_state": {"method": "r²SCAN", "program": "dft", "energy_above_hull_meV_per_atom": 73, "band_gap_eV": 1.32, "band_gap_with_spin_orbit_eV": 1.1, "magnetic_order": "ferromagnetic", "kind_of_order_is_decided_in_this_method": false}, "notes_on_the_results": {"notes": ["Both edges belong to the majority spin.", "The valence bands are as high at the zone-boundary point k = (1, 0, 0), to within 0.01 eV.", "HSE06 with spin–orbit coupling isn't set up here for magnets. The change that the coupling makes in r²SCAN would leave a gap of 3.05 eV, but what it does to this partly filled shell there needn't hold in HSE06.", "The remaining notes are on the crystal's structure and ground state.", "The ground state's moments on plutonium are the spins alone, without the orbital moments that spin–orbit coupling brings. The real moments on plutonium, and their order, may be quite different, or they may vanish.", "The magnetic order is undecided, since the lowest states are too close to rank with confidence.", "The gap depends on the order: in r²SCAN and on the same k-points, another state, with opposed spins and no net moment, has a gap that is 0.09 eV wider."]}, "run_times": {"this_property": ["HSE06 single point with band energies, 2 runs (12 atoms, 25 k-points, bands at 5 k-points, spin-polarised): 3.4 to 4.8 min each on 16 vCPUs (Intel Xeon).", "PBEsol+U single point, 2 runs (12 atoms, 15 k-points, spin-polarised): 13 to 15 s each on 4 vCPUs (Intel Xeon).", "PBEsol+U search for the lowest filling of the orbitals (12 atoms, 15 k-points, spin-polarised, light settings): 40 s on 4 vCPUs (Intel Xeon).", "Together these used 2.3 vCPU-hours."]}}